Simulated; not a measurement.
{"film": "amorphous As₂Se₃", "gas": "N₂", "method": "Plane-wave PAW DFT in VASP 6.6.1, at Γ, in fixed periodic cells with one neutral molecule or atom of the gas. The learned potential PET-MAD-S 1.6, with D3, proposed the sites and paths, and chose the optimiser's steps. Any structure here was then relaxed on r²SCAN+rVV10's own forces, with a cutoff of 400 eV and VASP's standard PAW datasets for most non-metals. Those settings also gave the vibrations, and leave multiple bonds such as N₂'s about 1% too long. Energies are single points at those structures, with more accurate datasets and a cutoff of 600 eV, in r²SCAN+rVV10, rev-vdW-DF2, PBE0-D3(BJ) and r²SCAN. The last lacks long-range dispersion, and any of them may prefer another site or path than the first's. Spin is assumed to be absent. Energies have no zero-point or thermal term, unless they say so.", "cells": "The film is modelled by 6 periodic cells, with no surface, which were chosen from 10 for a low energy and a wide gap. First a learned NEP potential quenched them from the melt at a median of about 0.5 K/ps under 0.3 GPa, and the learned PET-MAD-S 1.6 annealed those. r²SCAN, in an earlier build of our DFT code, then aged each by keeping whichever of over 100 local disturbances lowered it, and r²SCAN+rVV10 relaxed it to zero stress. This case tried 5 of them, with their atoms relaxed again in VASP.", "check_against_measurements": "This case has no verdict of its own. r²SCAN+rVV10's medians, with zero-point energy, were compared with measurements by marks that were set beforehand. For He, Ne, H₂, O₂, Ar and N₂ in plain, melt-quenched amorphous SiO₂ they're 0.07 eV from silica glass's heats of solution on average, and five bind too strongly. That passes the mark of 0.1 eV, but is 64% of their mean size, so it shows little more than that they're small. SiO₂ of ordinary density that was built by bond switching does the same.", "known_errors": "These are in r²SCAN+rVV10, with percentages of the values' mean size. A case's cells scatter by 0.12 eV (33%) on average, as a standard deviation, so a median of five is itself rough. In cells of 22 films, nearly all of light elements, eight k-points, relaxing at the final settings, or single points in a second code (our DFT code) each moved the value by at most 0.006 eV (under 2%) on average, as did eight copies of the cell with one molecule, in the learned potential. A harder search from another seed found a site more than 0.05 eV lower in 1 of 30 cells, by 0.38 eV (57% of that one).", "film_alone": {"atoms_in_a_cell": {"As": 42, "Se": 63}, "density_g_per_cm3": 4.41, "median_gap_at_Γ_eV": {"r²SCAN+rVV10": 1.4, "rev-vdW-DF2": 1.16, "PBE0-D3(BJ)": 2.58, "r²SCAN": 1.42}}, "definitions": "A cell's energy of solution is that of moving one molecule or atom from the vacuum to the lowest site found in that cell, and is negative where it binds. The gas has to stay whole, with no new covalent bond, though it may bind to a metal's ion, and H₂O, NH₃, HF and H₂ to any cation. The potential relaxed it from dozens of starts in each cell, and r²SCAN+rVV10 from the lowest few of those. A real film also has rare sites that cells so small lack, which could hold the first of a gas more tightly. The gas's vibrations are harmonic, with the film held. One whose force constant is negative or under 0.05 eV/Å² is listed as soft, and is raised to that wherever it's used. The film's strain energy is that of its atoms as they stand, with the gas taken away, minus the relaxed film's. Two of the film's atoms count as bonded up to 0.33 Å beyond their covalent radii's sum, but not a metal to a metal, Si or Ge, nor two cations that only share an edge. A bond is listed as broken or made only if their distance also changes by more than 0.5 Å.", "cells_with_a_value": 5, "free_gas_in_r²SCAN+rVV10": {"bonds_Å": [1.111], "wavenumbers_per_cm": [2500]}, "median_energy_of_solution_eV": {"r²SCAN+rVV10": -0.1, "rev-vdW-DF2": -0.1, "PBE0-D3(BJ)": -0.19, "r²SCAN": 0.16}, "methods_with_dispersion_agree": {"on_the_sign": true, "spread_eV": 0.09, "as_a_percent_of_r²SCAN+rVV10's": 90}, "r²SCAN+rVV10's_median_with_the_gas's_zero-point_energy_eV": -0.07, "by_cell": {"cell 1": {"energy_above_the_free_gas_eV": {"r²SCAN+rVV10": -0.1, "rev-vdW-DF2": -0.1, "PBE0-D3(BJ)": -0.19, "r²SCAN": 0.16}, "r²SCAN+rVV10": {"zero-point_energy_above_the_free_gas's_eV": 0.03, "gas's_wavenumbers_per_cm": [60, 80, 90, 120, 140, 2460], "gas's_bonds_Å": [1.114], "nearest_contacts_Å": "N···As 3.12, N···As 3.15, N···Se 3.36, N···As 3.40, N···As 3.41, N···Se 3.49", "gas's_Bader_charge": -0.07, "from_its_centre_to_the_untouched_film's_nearest_atom_Å": 2.8, "film's_largest_move_Å": "Se 1.42", "film's_strain_energy_eV": 0.11, "film's_bonds_changed": "none", "gas's_atoms_from_its_centre_Å": "N 0.30 -0.07 0.47; N -0.30 0.07 -0.47", "film's_atoms_within_4_Å_of_that_centre": "As 0.94 -1.17 -3.09; As 1.38 -2.87 1.31; As -0.43 3.46 -0.64; As -0.99 -2.75 2.14; Se -3.39 1.24 0.65; Se 1.95 1.94 2.59; Se -0.97 -3.50 -1.18; Se 1.49 1.12 -3.46"}}, "cell 2": {"energy_above_the_free_gas_eV": {"r²SCAN+rVV10": -0.06, "rev-vdW-DF2": -0.03, "PBE0-D3(BJ)": -0.1, "r²SCAN": 0.2}, "r²SCAN+rVV10": {"zero-point_energy_above_the_free_gas's_eV": 0.03, "gas's_wavenumbers_per_cm": [70, 90, 100, 140, 150, 2470], "gas's_bonds_Å": [1.113], "nearest_contacts_Å": "N···Se 3.15, N···Se 3.17, N···Se 3.29, N···As 3.30, N···Se 3.35, N···Se 3.42", "gas's_Bader_charge": -0.06, "from_its_centre_to_the_untouched_film's_nearest_atom_Å": 2.84, "film's_largest_move_Å": "Se 0.43", "film's_strain_energy_eV": 0.1, "film's_bonds_changed": "none", "gas's_atoms_from_its_centre_Å": "N -0.34 -0.43 0.09; N 0.34 0.43 -0.09", "film's_atoms_within_4_Å_of_that_centre": "Se 2.94 -1.20 0.63; Se -0.20 2.88 1.84; Se -3.27 1.03 -0.28; Se -1.46 -0.70 -3.06; As -3.50 -1.35 -0.23; Se -1.26 2.89 -2.25; Se -2.79 -1.76 2.08; Se -0.68 -0.06 3.84; Se 2.18 -0.68 -3.17; As 2.73 1.61 -2.38"}}, "cell 3": {"energy_above_the_free_gas_eV": {"r²SCAN+rVV10": 0.03, "rev-vdW-DF2": 0.05, "PBE0-D3(BJ)": 0.01, "r²SCAN": 0.3}, "r²SCAN+rVV10": {"zero-point_energy_above_the_free_gas's_eV": 0.04, "gas's_wavenumbers_per_cm": [90, 110, 130, 160, 180, 2440], "gas's_bonds_Å": [1.115], "nearest_contacts_Å": "N···Se 3.13, N···As 3.15, N···Se 3.16, N···Se 3.20, N···Se 3.21, N···Se 3.25", "gas's_Bader_charge": -0.1, "from_its_centre_to_the_untouched_film's_nearest_atom_Å": 2.76, "film's_largest_move_Å": "As 0.86", "film's_strain_energy_eV": 0.13, "film's_bonds_changed": "none", "gas's_atoms_from_its_centre_Å": "N 0.03 -0.37 0.41; N -0.03 0.37 -0.41", "film's_atoms_within_4_Å_of_that_centre": "Se 3.13 -0.63 0.76; Se -3.21 0.54 -0.75; Se -2.04 -2.76 0.25; Se 2.19 2.64 0.32; As -2.08 0.02 -2.78; As 0.06 3.24 1.34; Se 0.62 0.18 3.51; Se 2.31 -0.52 -2.71; As 0.67 -2.29 -2.97; As -1.33 -1.22 3.38; Se -2.70 0.60 2.69; Se 1.21 -3.55 -1.00"}}, "cell 4": {"energy_above_the_free_gas_eV": {"r²SCAN+rVV10": -0.16, "rev-vdW-DF2": -0.13, "PBE0-D3(BJ)": -0.23, "r²SCAN": 0.08}, "r²SCAN+rVV10": {"zero-point_energy_above_the_free_gas's_eV": 0.02, "gas's_wavenumbers_per_cm": ["soft", 70, 70, 80, 110, 2480], "gas's_bonds_Å": [1.113], "nearest_contacts_Å": "N···Se 3.33, N···Se 3.45, N···As 3.46, N···Se 3.49, N···Se 3.62, N···As 3.64", "gas's_Bader_charge": -0.04, "from_its_centre_to_the_untouched_film's_nearest_atom_Å": 2.93, "film's_largest_move_Å": "Se 2.71", "film's_strain_energy_eV": 0.11, "part_of_that_which_stays_once_the_film_is_relaxed_without_the_gas_eV": 0.07, "film's_bonds_changed": "none", "gas's_atoms_from_its_centre_Å": "N 0.37 -0.34 -0.25; N -0.37 0.34 0.25", "film's_atoms_within_4_Å_of_that_centre": "Se -3.36 -0.67 -0.78; Se 2.49 2.34 1.20; As 3.24 0.26 2.14; Se -2.37 2.98 -0.87; As -3.65 1.41 0.47; Se 2.17 -3.22 -0.86; As -0.14 -3.93 -0.60"}}, "cell 5": {"energy_above_the_free_gas_eV": {"r²SCAN+rVV10": -0.16, "rev-vdW-DF2": -0.17, "PBE0-D3(BJ)": -0.2, "r²SCAN": 0.07}, "r²SCAN+rVV10": {"zero-point_energy_above_the_free_gas's_eV": 0.02, "gas's_wavenumbers_per_cm": ["soft", 50, 60, 100, 120, 2480], "gas's_bonds_Å": [1.113], "nearest_contacts_Å": "N···Se 3.38, N···Se 3.44, N···Se 3.55, N···Se 3.60, N···Se 3.63, N···Se 3.71", "gas's_Bader_charge": -0.05, "from_its_centre_to_the_untouched_film's_nearest_atom_Å": 3.27, "film's_largest_move_Å": "Se 0.34", "film's_strain_energy_eV": 0.05, "film's_bonds_changed": "none", "gas's_atoms_from_its_centre_Å": "N -0.15 -0.04 0.53; N 0.15 0.04 -0.53", "film's_atoms_within_4_Å_of_that_centre": "Se -2.73 -2.18 0.05; Se 3.56 -0.06 0.45; Se -3.38 1.28 -0.47; Se 1.21 2.72 -2.42; Se 1.77 2.14 2.66; As 3.12 2.30 0.67"}}}, "run_times": ["r²SCAN+rVV10 relaxation and vibrations of the free gas, in VASP (2 atoms): 443 s on 16 vCPUs (Intel Xeon).", "single points in r²SCAN+rVV10, then rev-vdW-DF2, then r²SCAN, then PBE0-D3(BJ), in VASP, 16 runs (2 to 107 atoms): 156 to 9,688 s each on 16 vCPUs (AMD EPYC, Intel Xeon).", "r²SCAN+rVV10 relaxation of the film alone, in VASP, 14 runs (105 atoms): 511 to 3,150 s each on 16 vCPUs (AMD EPYC, Intel Xeon).", "the search for sites and paths with the learned potential PET-MAD-S 1.6, 5 runs (107 atoms): 3,625 to 8,615 s each on 16 vCPUs (AMD EPYC, Intel Xeon).", "r²SCAN+rVV10 relaxation of the gas at a site, in VASP, 18 runs (107 atoms): 431 to 2,036 s each on 16 vCPUs (AMD EPYC, Intel Xeon).", "r²SCAN+rVV10 search for the saddle at a top, in VASP, 65 runs (107 atoms): 957 to 7,402 s each on 16 vCPUs (AMD EPYC, Intel Xeon).", "r²SCAN+rVV10 relaxations from both sides of the highest top, in VASP, 5 runs (107 atoms): 3,051 to 9,883 s each on 16 vCPUs (AMD EPYC).", "single points in r²SCAN+rVV10, in VASP, 10 runs (105 atoms): 706 to 1,255 s each on 16 vCPUs (AMD EPYC, Intel Xeon).", "r²SCAN+rVV10 vibrations of the gas in the held film, in VASP, 10 runs (107 atoms): 1,853 to 4,136 s each on 16 vCPUs (AMD EPYC, Intel Xeon)."]}